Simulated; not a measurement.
{"formula": "NiRhPt6", "space_group": "P4/mmm", "property": "electric field gradients and quadrupole couplings", "method": {"name": "r²SCAN", "program": "our DFT code", "known_error": "In our tests on 74 crystals, none a known magnet or with a U, 83 quadrupole couplings lay typically 10% from the measured ones, but small ones can be far off, and in four salts with nearly degenerate d orbitals Fe's Mössbauer splittings were mostly 1.6 to 3 times too large."}, "notes": ["The gradients are for atoms at rest. Vzz is the tensor's principal value of largest size. A coupling is the size of eQVzz/h, for the isotope's tabulated quadrupole moment Q (Stone, IAEA, INDC(NDS)-0833, 2021). A site's number counts its element's sites in the structure's order. The gradients are calculated with harder PAW data than usual, which can change the gradients at elements other than Pt by about a tenth.", "Spin–orbit coupling is left out, which can move the gradients at and beside Pt. In our tests it moved some heavy elements' by next to nothing, and Bi's in Bi₂Se₃ by over half.", "The gradient at Ni is less sure than the known error says. In our repeats of gradients over 0.3 × 10²¹ V/m² that passed our other checks, our DFT code's and VASP's sizes differed by over a quarter at 17 of 48 sites of Ni and 12 of 44 of Ir, against 4% of all others.", "The gradients are those of the magnetic state, whose order, uneven filling of the orbitals or slight distortion can give a site a gradient or an asymmetry that the structure's symmetry forbids. Where it makes a site's atoms differ, the largest is given. An NQR line leaves out the hyperfine field of that order, which would split it.", "The remaining notes are on the crystal's structure and ground state.", "The magnetic orders were compared without spin–orbit coupling, which is strong on Rh, and can change which is lowest.", "r²SCAN can give a metal moments that are too large, or that the real one lacks, and can choose the wrong order."], "caution": "Some of these results are doubtful; see the notes after them.", "values": {"sites": {"Ni": {"Vzz_1e21_V_per_m2": -6.9, "asymmetry": 0.0, "isotope": "61Ni", "quadrupole_coupling_size_MHz": 27.0, "highest_NQR_line_MHz": 13.5}, "Rh": {"Vzz_1e21_V_per_m2": -0.92, "asymmetry": 0.0}}}, "structure": {"cell": {"a": 3.881, "c": 7.783}, "sites": [["Ni", "1a", 0, 0, 0], ["Rh", "1b", 0, 0, 0.5], ["Pt", "1c", 0.5, 0.5, 0], ["Pt", "1d", 0.5, 0.5, 0.5], ["Pt", "4i", 0, 0.5, 0.2457]], "relaxed_in": "r²SCAN", "starting_structure": "a calculated one from the Alexandria database"}, "ground_state": {"method": "r²SCAN", "program": "our DFT code", "energy_above_hull_meV_per_atom": 9, "magnetic_order": "ferromagnetic"}, "notes_on_the_results": {"notes": ["At Pt2, a coarser mesh of k-points changes the gradient by 10%.", "By Löwdin's projections, Pt1's d orbitals hold 8.94 electrons, and dxy + dx²−y² − (dxz + dyz)/2 − dz² is +0.08, with z along the axis of Vzz; Pt2's d orbitals hold 8.93 electrons, and dxy + dx²−y² − (dxz + dyz)/2 − dz² is 0.00, with z along the axis of Vzz; Pt3's d orbitals hold 8.94 electrons, and dxy + dx²−y² − (dxz + dyz)/2 − dz² is +0.06, with z along the axis of Vzz. These counts move charge from anions to cations, so they compare only between sites with like neighbours, and to about 0.03 electron. A positive imbalance makes Vzz more positive, but uneven p orbitals, which aren't counted, often outweigh it.", "The gradient at Pt1, Pt2 and Pt3 is what is left of large parts that cancel. In our repeats of gradients over 0.3 × 10²¹ V/m² that passed our other checks, our DFT code's and VASP's sizes differed by over a quarter at 3 of 36 sites of Pd and 12 of 55 of Pt.", "At Ni and Rh, a coarser mesh of k-points may change the gradient by up to a quarter, or by 0.04 × 10²¹ V/m² where it is small."]}, "run_times": {"this_property": ["Our DFT code, r²SCAN single point with electric field gradients, 2 runs (8 atoms, spin-polarised, 800 eV cutoff): 1.9 min (1,536 k-points) and 4.0 min (3,388 k-points) on 16 vCPUs (AMD EPYC).", "Our DFT code, r²SCAN single point (8 atoms, 800 k-points, spin-polarised): 1.8 min on 4 vCPUs (AMD EPYC).", "Together these used 1.7 vCPU-hours."]}}